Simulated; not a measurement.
{"formula": "Y4PdSeS2", "space_group": "P2/m", "property": "optical response and colour of a metal", "method": {"name": "r²SCAN", "program": "dft", "known_error": "In our tests on 21 metals, its reflectance near 633 nm missed the measured one by 4 percentage points in the median, but by 19 to 28 in copper, TiN and AuAl₂, and in an earlier test by 38 in VN."}, "notes": ["The spectrum is that of independent particles, without local fields or spin–orbit coupling. The free electrons' damping isn't calculated, but taken as 0.1 eV. The transitions between bands are smeared by 0.1 eV, and their lifetimes, which would smooth peaks and dips, are left out.", "A reflectance is a flat surface's at normal incidence, and the colour is that of its mirror reflection in daylight. They and ε are means over polarisations. The film is free-standing and has that mean ε, and the sunlight is AM1.5G. The sphere is far smaller than the wavelength, and a value for a range is a mean over photon energy.", "The lowest plasmon is taken as the first energy at which ε₁ rises through zero with an ε₂ under 2, or under 5 if that zero is sharp. The strongest peak of energy loss can lie far higher. Over 8 eV ε₁ often grazes zero, so the plasmon can be many eV wide, and another zero could have counted. Its energy hasn't been tested against measurement."], "structure": {"cell": {"a": 6.965, "b": 3.936, "c": 6.985, "beta": 108.92}, "sites": [["Y", "2m", 0.2427, 0, 0.7376], ["Y", "2n", 0.2448, 0.5, 0.2532], ["Pd", "1a", 0, 0, 0], ["Se", "1e", 0.5, 0.5, 0], ["S", "1f", 0, 0.5, 0.5], ["S", "1g", 0.5, 0, 0.5]], "relaxed_in": "r²SCAN", "starting_structure": "a calculated one from the Alexandria database"}, "values": {"unscreened_plasma_energy_of_free_electrons_eV": 3.09, "least_unscreened_plasma_energy_over_polarisations_eV": 2.78, "polarisation_of_plasmon_and_onset": "in the direction in which the crystal conducts best", "lowest_plasmon_eV": 12.71, "interband_onset_eV": null, "reflectance_percent": {"450 nm": 34, "550 nm": 36, "633 nm": 41, "650 nm": 41}, "permittivity_at_633_nm": {"ε1": -0.12, "ε2": 9.4}, "interband_ε2": {"0.5 eV": 39, "0.75 eV": 32, "1 eV": 25, "1.25 eV": 16, "1.5 eV": 10, "2 eV": 9.0, "3 eV": 5.0, "5 eV": 5.9}, "plasmonic_quality_−ε1/ε2_at_633_nm": 0.01, "colour_CIELAB": {"L*": 68, "a*": 1, "b*": 5, "C*": 5}, "sunlight_absorbed_by_an_opaque_piece_percent": 51, "daylight_through_a_10_nm_film_percent": 47, "width_of_hyperbolic_range_eV": 0.0, "absorption_of_a_small_sphere_in_water_um2_per_um3": {"400 to 700 nm": 27, "700 to 1350 nm": 11}, "mean_interband_ε2_from_800_to_2500_nm": 23}, "ground_state": {"method": "r²SCAN", "program": "dft", "energy_above_hull_meV_per_atom": 46, "magnetic_order": "none"}, "notes_on_the_results": {"notes": ["The free electrons' plasma energy is 3.09 eV (3.5 at 46° from a, 2.9 along b and 2.8 at 27° from c). The plasmon is given for light polarised in the direction in which the crystal conducts best. That polarisation's ε₁ first rises through zero at 1.99 eV, but with an ε₂ of 7.9 that is too damped to count as a plasmon. The lowest zero that is sharp, or has little loss, is the plasmon at 12.71 eV.", "Up to 8 eV, the mean ε₂ of the transitions between bands has a local peak of 7.7 at 6.0 eV. For light polarised in the direction in which the crystal conducts best, the ε₂ of the transitions between bands is already over 1 at 0.3 eV, the lowest energy that is looked at, so no onset is given. A clear window, in which it stays under 1 just above the plasmon, is looked for only where the plasmon lies under 5 eV.", "At 633 nm, by axis, ε is −0.86 + 8.4i nearly perpendicular to the ab plane, −0.47 + 8.1i along b and 0.97 + 12i at 4° from a. Depending on the polarisation, the reflectance runs from 39 to 45%, a contrast of 6 points.", "Between 0.5 and 5 eV, a small sphere of it in water absorbs with its most prominent peak at 2.92 eV, where its cross-section for each volume is 36 μm² per μm³ and ε is 0.63 + 4.5i for the polarisation that absorbs most. The sphere's plasmon needs ε₁ near −3.5 and a small ε₂.", "From 6.41 eV to 7.35 eV, ε₁ is negative for one polarisation and positive for another, and that is the widest of several such stretches. But to count as hyperbolic it has to be larger in size than ε₂ in both, and no such range is 0.05 eV wide. Within that stretch it comes nearest at 6.60 eV, where ε is −0.76 + 6.9i along b and 1.6 + 5.8i at 24° from c."]}, "run_times": {"this_property": ["r²SCAN single point with independent-particle optics (8 atoms, 336 k-points, 168-point k-mesh for the optics, 123 bands, k·p interpolation between the k-points): 1.7 min on 4 vCPUs (AMD EPYC)."]}}